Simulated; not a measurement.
{"reaction": "HfMe4 + H2S → HfMe3(SH) + CH4", "what": "Exchange of Me in tetramethylhafnium with H2S, in the gas", "ligands": {"Me": "methyl", "SH": "sulfanyl"}, "about": "Each species is calculated as one uncharged molecule in vacuum, in its lowest form found, whatever its form in a real solid, liquid or vapour. Molecules are chosen to fill series, and some have never been made.", "series": ["Exchange of Me in MMe4 with H2S, in the gas", "Exchange of X in HfX4 with H2S, in the gas", "Exchange of Me in HfMe4 with a co-reactant, in the gas"], "method": {"program": "The DFT code, in Gaussian basis sets, with all electrons and scalar relativity (X2C).", "structures": "Shapes, conformers and spins were searched with the learned potential OrbMol-v2. The lowest few of each spin were then relaxed in PBE0-D3(BJ), which also gave the harmonic vibrations. That used x2c-TZVPPall on C and H, and the energies' basis on other atoms.", "energies": "Single points on those structures, each with a search for lower electronic states, in x2c-TZVPPall (quadruple zeta from K on) with added diffuse functions, and with no counterpoise correction. Open shells are unrestricted, and so is a singlet where that lowers it. Each species has the spin that is lowest in ωB97M-V, which is the main method. ωB97M(2) is a double hybrid.", "CCSD(T)": "On restricted Hartree–Fock orbitals, in x2c-TZVPPall, plus MP2's change on going to x2c-QZVPPall with added diffuse functions. Hf to Hg instead have cc-pwCVTZ-PP and cc-pwCVQZ-PP, with core potentials. The valence is correlated, with any shells just under it, and the rest is frozen. It isn't extrapolated to a complete basis.", "thermal_terms": "An ideal gas at 1 bar, of rigid rotors with PBE0-D3(BJ)'s unscaled harmonic vibrations. The entropy of modes under about 100 cm⁻¹ is damped by Grimme's formula. Only one conformer counts, so entropies and free energies of floppy molecules are rough. All the methods share these terms, and the spin–orbit shift.", "charges_and_bond_orders": "Intrinsic charges and spin populations come from the DFT code's own form of intrinsic atomic orbitals, and bond orders are Wiberg–Mayer indices in similar orbitals.", "spin_orbit_coupling": "Its shift is that of self-consistent two-component PBE0, in a triple-zeta basis with spin–orbit core potentials on heavy atoms. A light degenerate radical has its first-order lowering instead, and a free F, Cl or Br atom has its hydride's shift plus that lowering (an atom's from the DFT code's built-in PBE atom)."}, "check_against_measurements": "This reaction counts as unchecked, as the check had too few cases like it. On 30 measured exchange enthalpies (nearly all the mean, per ligand, of replacing all of a centre's halides, methyls or hydrides with HF or water), ωB97M-V is off by a mean of 5 kJ/mol (11%), and passes the marks that were set beforehand.", "check_of_the_search": "Of 139 random reactions that were searched again, with 2.5 times the effort and other random starts, 0 of 263 species and 2 of 32 saddles came out over 4 kJ/mol lower. The largest fall in a barrier was 41 kJ/mol (13%). The reaction enthalpies moved by a mean of 0.1 kJ/mol (0.04%). That leaves out 1 whose repeat hadn't ended.", "doubts": ["Some of these results are doubtful; see the notes after them."], "products_less_reactants": {"enthalpy_at_298_K_kJ_per_mol": {"ωB97M-V": -137.9, "PBE0-D3(BJ)": -140.6, "r²SCAN-D4": -143.2, "ωB97M(2)": -142.5, "CCSD(T)": -143.3}, "agreement": "The 5 values agree on its sign. They span 5 kJ/mol, or 4% of ωB97M-V's.", "its_parts_kJ_per_mol": {"ωB97M-V electronic energy": -149.1, "spin–orbit shift": 0.2, "PBE0-D3(BJ) zero-point energy": 11.1, "heating to 298 K": -0.2}, "PBE0-D3(BJ)_entropy_at_298_K_J_per_mol_K": 9, "ωB97M-V_Gibbs_energy_at_1_bar_kJ_per_mol": {"298 K": -141, "500 K": -142, "700 K": -142}, "D3(BJ)_dispersion's_part_of_PBE0's_value_kJ_per_mol": -1.0}, "barrier": {"path": "One step, in the reactant's spin, in which one molecule of the co-reactant binds to the centre, and passes a hydrogen to the leaving ligand's donor atom. No other mechanism was searched, and one may be faster. Any complex of the two reactants isn't calculated here. Where a Lewis acid meets a base such as NH3 or H2O, the barrier from their complex can be higher by 100 kJ/mol or more.", "search": "It's the lowest found in 16 tries with the learned potential OrbMol-v2, refined in PBE0-D3(BJ). Only the potential's own saddle, which lies close by, was followed downhill to both sides.", "check_against_measurements": "This kind of step is unchecked, as the check had no such case. A check on 9 measured activation energies (of β-hydride elimination from alkyls of B, Al and Ga, and of the decay of SiH4, Si2H6 and GeH4) missed its marks, as only 5 gave a saddle in PBE0. With ωB97M-V added for such saddles, 9 of the same cases give one, and ωB97M-V is off by a mean of 10 kJ/mol (6.3%), and most on Si2H6, whose saddle lies under its products. Its changes between like molecules are 83% off, and too few are clear for a verdict.", "from_the_separate_reactants_to_the_saddle_without_tunnelling": {"enthalpy_at_298_K_kJ_per_mol": {"ωB97M-V": 26.6, "PBE0-D3(BJ)": 12.2, "r²SCAN-D4": 10.1, "ωB97M(2)": 24.6, "CCSD(T)": 23.3}, "agreement": "The 5 values agree on its sign. They span 16 kJ/mol, or 62% of ωB97M-V's.", "its_parts_kJ_per_mol": {"ωB97M-V electronic energy": 26.8, "spin–orbit shift": 0.5, "PBE0-D3(BJ) zero-point energy": 4.3, "heating to 298 K": -5.0}, "PBE0-D3(BJ)_entropy_at_298_K_J_per_mol_K": -142, "ωB97M-V_Gibbs_energy_at_1_bar_kJ_per_mol": {"298 K": 69, "500 K": 97, "700 K": 124}, "D3(BJ)_dispersion's_part_of_PBE0's_value_kJ_per_mol": -14.0}, "saddle_in_PBE0-D3(BJ)": {"imaginary_wavenumber_cm⁻¹": 678, "breaking": [{"bond": "S–H", "length_Å": 1.534, "order": 0.59}, {"bond": "Hf–C", "length_Å": 2.337, "order": 0.56}], "forming": [{"bond": "C–H", "length_Å": 1.597, "order": 0.27}, {"bond": "Hf–S", "length_Å": 2.811, "order": 0.33}], "moving_hydrogen's_intrinsic_charge_e": 0.16, "centre's_intrinsic_charge_e": 1.52, "atoms_Å": "Hf 0.000 0.000 0.000; C 0.814 -1.533 -1.346; H 1.643 -1.166 -1.964; H 0.045 -1.910 -2.031; H 1.195 -2.386 -0.773; C 0.805 -0.673 1.949; H 0.487 -1.704 2.148; H 1.901 -0.667 1.982; H 0.455 -0.065 2.792; C -2.155 -0.203 0.363; H -2.342 -0.705 1.319; H -2.629 -0.799 -0.426; H -2.678 0.761 0.391; C 1.100 2.046 0.254; H 0.775 2.214 1.289; H 1.191 3.035 -0.201; H 2.116 1.630 0.290; S -0.739 1.558 -2.219; H 0.158 1.923 -1.029; H 0.342 1.201 -2.932"}}, "rates": {"method": "Transition-state theory for this one path, with no tunnelling or recrossing, for a free precursor molecule in 100 Pa of the co-reactant. It's capped where the step or its reverse would outrun the collisions of hard spheres 5 Å across. Where the two bind by over about 90 kJ/mol, most of the precursor can be held as their complex, and reacts more slowly than this. It's the forward rate alone, in the high-pressure limit, so a small molecule at a reactor's pressure can be far slower, and a surface far faster. The rates aren't checked against measurements, and an error of 10 kJ/mol changes one 8-fold at 300 °C. The methods share their entropies, whose error can be tenfold too, and isn't in the spread.", "200 °C": {"log10_of_the_rate_per_s": {"ωB97M-V": -0.3, "PBE0-D3(BJ)": 1.3, "r²SCAN-D4": 1.5, "ωB97M(2)": -0.1, "CCSD(T)": 0.0}, "spread_across_methods_in_powers_of_ten": 1.8, "in_ωB97M-V": {"set_by": "the saddle", "ΔH_kJ_per_mol": 27, "log10_of_the_prefactor_of_exp(−ΔH/RT)_per_s": 2.7}}, "300 °C": {"log10_of_the_rate_per_s": {"ωB97M-V": 0.3, "PBE0-D3(BJ)": 1.6, "r²SCAN-D4": 1.8, "ωB97M(2)": 0.5, "CCSD(T)": 0.6}, "spread_across_methods_in_powers_of_ten": 1.5, "in_ωB97M-V": {"set_by": "the saddle", "ΔH_kJ_per_mol": 28, "log10_of_the_prefactor_of_exp(−ΔH/RT)_per_s": 2.8}}, "400 °C": {"log10_of_the_rate_per_s": {"ωB97M-V": 0.8, "PBE0-D3(BJ)": 1.9, "r²SCAN-D4": 2.1, "ωB97M(2)": 0.9, "CCSD(T)": 1.0}, "spread_across_methods_in_powers_of_ten": 1.3, "in_ωB97M-V": {"set_by": "the saddle", "ΔH_kJ_per_mol": 28, "log10_of_the_prefactor_of_exp(−ΔH/RT)_per_s": 3.0}}}, "species": [{"species": "HfMe4", "name": "tetramethylhafnium", "formula": "C4H12Hf", "spin": "singlet", "starts_relaxed": {"by the learned potential": 16, "by DFT, until clearly higher": 1}, "in_PBE0-D3(BJ)": {"bonds_to_the_centre": [{"ligand": "Me", "count": 4, "distances_Å": {"Hf–C": 2.198}, "bond_order": 0.89, "relaxed_force_constant_N_per_m": 195, "ligand's_intrinsic_charge_e": -0.39}], "angles_degrees": {"C–Hf–C": [109, 110]}, "centre's_charge_e": {"intrinsic": 1.57, "Bader": 2.31}, "dipole_moment_D": 0.0, "highest_filled_level_eV": -7.42, "orbital_gap_eV": 7.04, "zero_point_energy_kJ_per_mol": 354.0, "entropy_at_298_K_J_per_mol_K": 434, "strongest_harmonic_infrared_bands_[cm⁻¹,km/mol]": [[447, 31], [539, 257], [1172, 133], [1415, 35], [3087, 83]], "atoms_Å": "Hf 0.000 0.000 0.000; C 0.680 -1.309 -1.630; H 1.168 -0.739 -2.430; H -0.154 -1.857 -2.086; H 1.402 -2.054 -1.276; C 0.588 -0.868 1.932; H 0.785 -1.944 1.854; H 1.500 -0.400 2.325; H -0.194 -0.736 2.690; C -2.189 0.193 -0.076; H -2.677 -0.462 0.656; H -2.586 -0.071 -1.063; H -2.514 1.218 0.141; C 0.917 1.986 -0.217; H 1.293 2.364 0.742; H 0.199 2.724 -0.596; H 1.764 1.971 -0.913"}}, {"species": "H2S", "name": "hydrogen sulfide", "formula": "H2S", "smiles": "S", "spin": "singlet"}, {"species": "HfMe3(SH)", "name": "trimethyl(sulfanyl)hafnium", "formula": "C3H10HfS", "spin": "singlet", "starts_relaxed": {"by the learned potential": 24, "by DFT, until clearly higher": 1}, "in_PBE0-D3(BJ)": {"bonds_to_the_centre": [{"ligand": "Me", "count": 3, "distances_Å": {"Hf–C": 2.19}, "bond_order": 0.89, "relaxed_force_constant_N_per_m": 200, "ligand's_intrinsic_charge_e": -0.38}, {"ligand": "SH", "count": 1, "distances_Å": {"Hf–S": 2.44}, "bond_order": 1.05, "relaxed_force_constant_N_per_m": 183, "ligand's_intrinsic_charge_e": -0.33}], "angles_degrees": {"C–Hf–C": [106, 108], "C–Hf–S": [111, 113]}, "centre's_charge_e": {"intrinsic": 1.47, "Bader": 2.29}, "dipole_moment_D": 1.45, "highest_filled_level_eV": -7.44, "orbital_gap_eV": 6.4, "zero_point_energy_kJ_per_mol": 287.6, "entropy_at_298_K_J_per_mol_K": 463, "strongest_harmonic_infrared_bands_[cm⁻¹,km/mol]": [[452, 26], [527, 197], [1178, 97], [1414, 26], [3090, 44]], "atoms_Å": "Hf 0.000 0.000 0.000; C -0.185 -1.721 -1.342; H -0.754 -1.481 -2.248; H 0.788 -2.114 -1.658; H -0.713 -2.539 -0.836; C -2.020 0.706 0.456; H -2.595 0.908 -0.456; H -2.013 1.631 1.045; H -2.576 -0.043 1.034; C 0.824 -0.726 1.894; H 0.961 0.086 2.618; H 1.800 -1.204 1.756; H 0.159 -1.466 2.356; S 1.376 1.782 -0.941; H 1.586 1.013 -2.029"}}, {"species": "CH4", "name": "methane", "formula": "CH4", "smiles": "C", "spin": "singlet"}], "notes_on_the_results": {"doubts": ["In PBE0-D3(BJ), HfMe3(SH) keeps 1 stray imaginary mode, of up to 46i cm⁻¹, which pushing the atoms that way didn't remove."]}, "run_times": ["search over shapes, conformers and spins, with the learned potential OrbMol-v2, 4 runs (3 to 17 atoms): 17 to 62 s each on 4 vCPUs (AMD EPYC).", "PBE0-D3(BJ) relaxations and vibrations, in the DFT code, 2 runs (15 to 17 atoms): 269 to 329 s each on 8 vCPUs (AMD EPYC).", "single points in four functionals, with PBE0's charges and bond orders, in the DFT code, 3 runs (15 to 20 atoms): 95 to 152 s each on 8 vCPUs (AMD EPYC).", "PBE0-D3(BJ) relaxations and vibrations, in the DFT code, 2 runs (3 to 5 atoms): 7 to 8 s each on 4 vCPUs (AMD EPYC).", "single points in four functionals, with PBE0's charges and bond orders, in the DFT code, 2 runs (3 to 5 atoms): 10 to 14 s each on 4 vCPUs (AMD EPYC).", "PBE0 single points without and with spin–orbit coupling, in the DFT code, 4 runs (3 to 17 atoms): 3 to 16 s each on 4 vCPUs (AMD EPYC).", "CCSD(T) in a triple-zeta basis, and MP2 in a quadruple-zeta one, in the DFT code, 2 runs (15 to 17 atoms): 122 to 176 s each on 16 vCPUs (AMD EPYC, Intel Xeon).", "CCSD(T) in a triple-zeta basis, and MP2 in a quadruple-zeta one, in the DFT code, 2 runs (3 to 5 atoms): 5 to 7 s each on 4 vCPUs (AMD EPYC).", "search for the saddle point, with the learned potential OrbMol-v2 (20 atoms): 416 s on 4 vCPUs (AMD EPYC).", "PBE0-D3(BJ) saddle search and vibrations, in the DFT code (20 atoms): 167 s on 8 vCPUs (AMD EPYC).", "PBE0 single points without and with spin–orbit coupling, in the DFT code (20 atoms): 15 s on 8 vCPUs (AMD EPYC).", "CCSD(T) in a triple-zeta basis, and MP2 in a quadruple-zeta one, in the DFT code (20 atoms): 246 s on 32 vCPUs (AMD EPYC)."]}